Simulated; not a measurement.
{"formula": "Mn3Zn", "space_group": "P4/mmm", "property": "optical response and colour of a metal", "method": {"name": "r²SCAN", "program": "dft", "known_error": "In our tests on 21 metals, its reflectance near 633 nm missed the measured one by 4 percentage points in the median, but by 19 to 28 in copper, TiN and AuAl₂, and in an earlier test by 38 in VN."}, "notes": ["The spectrum is that of independent particles, without local fields or spin–orbit coupling. The free electrons' damping isn't calculated, but taken as 0.1 eV. The transitions between bands are smeared by 0.1 eV, and their lifetimes, which would smooth peaks and dips, are left out.", "A reflectance is a flat surface's at normal incidence, and the colour is that of its mirror reflection in daylight. They and ε are means over polarisations. The film is free-standing and has that mean ε, and the sunlight is AM1.5G. The sphere is far smaller than the wavelength, and a value for a range is a mean over photon energy.", "These are the figures of the magnetic order that is given, and can change much with that order. The plasma energy and colour can be far off if the moments are false.", "The lowest plasmon is taken as the first energy at which ε₁ rises through zero with an ε₂ under 2, or under 5 if that zero is sharp. The strongest peak of energy loss can lie far higher. Over 8 eV ε₁ often grazes zero, so the plasmon can be many eV wide, and another zero could have counted. Its energy hasn't been tested against measurement.", "The remaining notes are on the crystal's structure and ground state.", "A non-collinear magnetic order, of which none was calculated, may be lower.", "r²SCAN can give a metal moments that are too large, or that the real one lacks, and can choose the wrong order.", "r²SCAN's large moments on Mn made several metals' volumes over 5% too large in our tests."], "caution": "The crystal's structure or ground state is in some doubt; see the notes after the results.", "structure": {"cell": {"a": 3.094, "c": 6.058}, "sites": [["Mn", "1a", 0, 0, 0], ["Mn", "2h", 0.5, 0.5, 0.2509], ["Zn", "1b", 0, 0, 0.5]], "relaxed_in": "r²SCAN", "starting_structure": "a calculated one from the Alexandria database"}, "values": {"unscreened_plasma_energy_of_free_electrons_eV": 4.81, "least_unscreened_plasma_energy_over_polarisations_eV": 4.11, "polarisation_of_plasmon_and_onset": "across c", "lowest_plasmon_eV": 13.96, "interband_onset_eV": null, "reflectance_percent": {"450 nm": 43, "550 nm": 43, "633 nm": 46, "650 nm": 47}, "permittivity_at_633_nm": {"ε1": 0.04, "ε2": 13}, "interband_ε2": {"0.5 eV": 50, "0.75 eV": 40, "1 eV": 25, "1.25 eV": 17, "1.5 eV": 15, "2 eV": 12, "3 eV": 10, "5 eV": 9.1}, "colour_CIELAB": {"L*": 72, "a*": 2, "b*": 1, "C*": 2}, "sunlight_absorbed_by_an_opaque_piece_percent": 45, "daylight_through_a_10_nm_film_percent": 35, "width_of_hyperbolic_range_eV": 0.0, "absorption_of_a_small_sphere_in_water_um2_per_um3": {"400 to 700 nm": 19, "700 to 1350 nm": 7.9}, "mean_interband_ε2_from_800_to_2500_nm": 28}, "ground_state": {"method": "r²SCAN", "program": "dft", "energy_above_hull_meV_per_atom": 5, "magnetic_order": "ferrimagnetic"}, "notes_on_the_results": {"notes": ["The free electrons' plasma energy is 4.81 eV (5.1 across c and 4.1 along c). The plasmon is given for light polarised across c, where the crystal conducts best. That polarisation's ε₁ first rises through zero at 1.85 eV, but with an ε₂ of 14 that is too damped to count as a plasmon. The lowest zero that is sharp, or has little loss, is the plasmon at 13.96 eV.", "Up to 8 eV, the mean ε₂ of the transitions between bands has local peaks of 50 at 0.6 eV and 7.5 at 6.4 eV. For light polarised across c, the ε₂ of the transitions between bands is already over 1 at 0.3 eV, the lowest energy that is looked at, so no onset is given. A clear window, in which it stays under 1 just above the plasmon, is looked for only where the plasmon lies under 5 eV.", "At 633 nm, by axis, ε is 0.20 + 14i across c and −0.29 + 11i along c. Depending on the polarisation, it reflects 47% across c and 45% along c, a contrast of 3 points by the unrounded values.", "The absorption of a small sphere of it in water has no strong, clear peak between 0.5 and 5 eV, but rises to 58 μm² per μm³ by 5 eV. The sphere's plasmon needs ε₁ near −3.5 and a small ε₂.", "From 3.98 eV to 4.71 eV, ε₁ is negative for one polarisation and positive for another, and that is the widest of several such stretches. But to count as hyperbolic it has to be larger in size than ε₂ in both, and no such range is 0.05 eV wide. Within that stretch it comes nearest at 4.63 eV, where ε is −1.2 + 11i across c and 1.2 + 12i along c.", "The remaining notes are on the crystal's structure and ground state.", "The crystal's relaxation moved far from the starting structure.", "The crystal's relaxation began in space group Pmmm with 4 atoms in the primitive cell, and ended within 0.03 Å of the higher symmetry of space group P4/mmm."]}, "run_times": {"this_property": ["r²SCAN single point with independent-particle optics (4 atoms, 3,584 k-points, 1,792-point k-mesh for the optics, 66 bands, k·p interpolation between the k-points, spin-polarised): 2.5 min on 4 vCPUs (Intel Xeon)."]}}